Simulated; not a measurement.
{"formula": "Tl4HfTe4", "space_group": "R-3", "property": "band gap", "method": {"name": "HSE06, without phonons or spin–orbit coupling, but for the values that name the coupling", "program": "dft", "known_error": "In our tests on 56 compounds of Tl, Pb or Bi, HSE06 without spin–orbit coupling missed the measured gap by 0.5 eV on average, and was usually too wide."}, "notes": ["Whether the gap is direct is left open, since the calculated cell is nearly 2 copies of a smaller one, whose bands it folds together.", "The change that spin–orbit coupling makes to the gap is from HSE06 made self-consistent with it.", "In our tests on 16 gaps under 4 eV, HSE06 with the coupling was 0.2 eV narrower than measured on average, and it can be 1 eV narrower in an ionic crystal."], "caution": "The crystal's structure or ground state is in some doubt; see the notes after the results.", "values": {"band_gap_eV": 0.81, "gap_type": null, "least_direct_gap_eV": null, "band_gap_with_spin_orbit_eV": 0.62}, "structure": {"cell": {"a": 14.659, "c": 14.183}, "sites": [["Tl", "18f", 0.051, 0.4403, 0.5778], ["Tl", "18f", 0.0631, 0.2585, 0.4249], ["Hf", "3a", 0, 0, 0], ["Hf", "6c", 0, 0, 0.2554], ["Te", "18f", 0.0348, 0.1731, 0.1235], ["Te", "18f", 0.0435, 0.1883, 0.6503]], "relaxed_in": "r²SCAN+rVV10", "starting_structure": "a calculated one from the Materials Project"}, "ground_state": {"method": "r²SCAN+rVV10", "program": "dft", "energy_above_hull_meV_per_atom": 0, "band_gap_eV": 0.58, "band_gap_with_spin_orbit_eV": 0.42, "magnetic_order": "none"}, "notes_on_the_results": {"notes": ["The coupling changes the ground state's gap by at most a third, and on average narrows its direct gaps by under a third of the least one, so the bands are taken not to be inverted by it.", "The remaining notes are on the crystal's structure and ground state.", "The ground state's band edges weren't searched for again with spin–orbit coupling, so its gap with that may be too wide."]}, "run_times": {"this_property": ["HSE06 single point (27 atoms, 2×2×2 k-mesh): 19 s on 32 vCPUs (AMD EPYC).", "HSE06 single point with band energies (27 atoms, 3×3×3 k-mesh, bands at 1 k-point): 60 s on 32 vCPUs (AMD EPYC).", "HSE06+SOC single point with band energies (27 atoms, 3×3×3 k-mesh, bands at 1 k-point): 7.9 min on 32 vCPUs (AMD EPYC).", "Together these used 4.9 vCPU-hours."]}}